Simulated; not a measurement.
{"formula": "HfTi6Bi", "space_group": "Amm2", "property": "plasma frequency and Fermi velocity", "method": {"name": "r²SCAN", "program": "The DFT code and BoltzTraP2 26.3.1", "known_error": "In our tests on 28 metals, its plasma frequencies missed the measured ones by 13% in the median and were mostly too high, most of all in the magnets Fe and FeSn, at 1.7 and 2.6 times the measured."}, "notes": ["BoltzTraP2 interpolated the bands from 825 irreducible k-points. The sums over the Fermi surface are at 300 K, without spin–orbit coupling. The plasma frequency is Drude's, unscreened. All electrons are taken to have one mean free path λ, which isn't calculated. Correlations that make electrons heavier are left out.", "These are the figures of the magnetic order that is given, and can change much with that order.", "The remaining notes are on the crystal's structure and ground state.", "r²SCAN can give a metal moments that are too large, or that the real one lacks, and can choose the wrong order."], "values": {"plasma_frequency_eV": 1.39, "rms_fermi_velocity_1e5_m_per_s": 1.14, "resistivity_times_mean_free_path_1e-16_ohm_m2": 32.4, "lowest_plasma_frequency_eV": 1.29, "highest_plasma_frequency_eV": 1.54, "resistivity_times_mean_free_path_along_best_axis_1e-16_ohm_m2": 29.4, "resistivity_times_mean_free_path_along_worst_axis_1e-16_ohm_m2": 38.2}, "structure": {"cell": {"a": 4.731, "b": 6.573, "c": 9.753}, "sites": [["Hf", "2a", 0, 0, 0], ["Ti", "2a", 0, 0, 0.5055], ["Ti", "2b", 0.5, 0, 0.2094], ["Ti", "4d", 0, 0.2183, 0.252], ["Ti", "4e", 0.5, 0.226, 0.4779], ["Bi", "2b", 0.5, 0, 0.7378]], "relaxed_in": "r²SCAN", "starting_structure": "a calculated one from the Alexandria database"}, "ground_state": {"method": "r²SCAN", "program": "dft", "energy_above_hull_meV_per_atom": 69, "magnetic_order": "antiferromagnetic"}, "notes_on_the_results": {"notes": ["The plasma frequency is 1.54 eV along b, 1.32 along c and 1.29 along a, with a root mean square of 1.39. On their own k-mesh, these sums have 1.07 states per eV and atom at the Fermi level.", "The resistivity times λ is 29.4 × 10⁻¹⁶ Ω m² along b, 30.9 along a and 38.2 along c, with a harmonic mean of 32.4."]}, "run_times": {"this_property": ["r²SCAN single point with band energies, 8 runs (16 atoms, 288 k-points, spin-polarised): from 77 s (bands at 132 k-points) to 3.9 min (bands at 320 k-points) on 16 vCPUs, summing to 20 min.", "BoltzTraP2, band interpolation and Boltzmann transport, 4 runs (16 atoms, 22 bands): from 6 s (54 irreducible k-points) to 10 s (825 irreducible k-points) on 4 vCPUs (Intel Xeon), summing to 28 s.", "Together these used 5.3 vCPU-hours."]}}